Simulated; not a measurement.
{"formula": "Sn2SeS", "space_group": "Pmn2_1", "property": "effective masses", "method": {"name": "r²SCAN+rVV10 without spin–orbit coupling or phonons, as the bare bands' conductivity masses, averaged over each edge's carriers at 300 K", "program": "The DFT code and BoltzTraP2 26.3.1", "known_error": "In our tests against HSE06 with spin–orbit coupling, r²SCAN's mean masses were 8% off for the electrons of 12 semiconductors and 13% off for the holes of nine, which were mostly too light."}, "notes": ["The layers lie in the ac plane.", "A carrier's mass is the harmonic mean over directions.", "The distance to the next band is the least at one k-point, among the states within 0.1 eV of the edge.", "Spin–orbit coupling on its heavy atoms can change the masses markedly.", "Coordinates of k are in the reciprocal axes of the conventional cell."], "caution": "The crystal's structure or ground state is in some doubt; see the notes after the results.", "values": {"electron_mass_mₑ": 0.25, "electron_masses_by_direction_mₑ": {"along a": 0.18, "along c": 0.21, "along b": 0.52}, "electron_mass_within_layers_mₑ": 0.19, "electron_density_of_states_mass_mₑ": 0.43, "effective_density_of_conduction_states_at_300_K_per_cm3": 7.2e+18, "conduction_bottom_at": "near k = (0.33, 0, 0)", "distance_to_the_next_conduction_band_eV": 0.65, "hole_mass_mₑ": 0.39, "hole_masses_by_direction_mₑ": {"along a": 0.22, "along c": 0.32, "along b": 22}, "hole_mass_within_layers_mₑ": 0.26, "hole_density_of_states_mass_mₑ": 1.2, "effective_density_of_valence_states_at_300_K_per_cm3": 3.5e+19, "valence_top_at": "near k = (0, 0.5, 0.44)", "distance_to_the_next_valence_band_eV": 0.0}, "structure": {"cell": {"a": 4.038, "b": 11.342, "c": 4.524}, "sites": [["Sn", "2a", 0, 0.1278, 0], ["Sn", "2a", 0, 0.6364, 0.2549], ["Se", "2a", 0, 0.3952, 0.349], ["S", "2a", 0, 0.9019, 0.8756]], "relaxed_in": "r²SCAN+rVV10", "starting_structure": "a calculated one from the Open Quantum Materials Database"}, "ground_state": {"method": "r²SCAN+rVV10", "program": "dft", "energy_above_hull_meV_per_atom": 5, "magnetic_order": "none"}, "notes_on_the_results": {"notes": ["The remaining notes are on the crystal's structure and ground state.", "At its size, the gap in r²SCAN+rVV10 is typically 20 to 40% too narrow, by our tests, and can be under half the real one."]}, "run_times": {"this_property": ["r²SCAN+rVV10 single point with band energies, 2 runs (8 atoms, 50 k-points): 10 s (bands at 2 k-points) and 19 s (bands at 60 k-points) on 4 vCPUs (AMD EPYC).", "r²SCAN+rVV10 single point with band energies, 5 runs (8 atoms, 50 k-points): from 14 s to 21 s (both of those: bands at 320 k-points) on 16 vCPUs (AMD EPYC), summing to 86 s.", "BoltzTraP2, band interpolation and Boltzmann transport (8 atoms, 4 bands, 756 irreducible k-points): 23 s on 4 vCPUs (AMD EPYC).", "Together these used 26 vCPU-minutes."]}}